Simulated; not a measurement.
{"conductor": "NiAl (CsCl type)", "space_group": "Pm-3m (221)", "shape": "a free-standing (110) film", "atoms_in_the_bare_cut's_repeat": "Al3Ni3", "cover_on_the_upper_face": "O", "nominal_thickness_nm_at_r²SCAN's_lattice": 0.61, "series": ["The (110) films of NiAl (CsCl type), with O on the upper face", "Covers on the 0.61 nm (110) film of NiAl (CsCl type)"], "about": "The ballistic conductance counts the channels that are open along the current, with the atoms at rest. It's the most that this perfect periodic structure could pass, with ideal contacts, and isn't a resistivity: a real line conducts far less once it's longer than a mean free path, and roughness can scatter its surface's states most.", "method": "Plane-wave PAW DFT in VASP, in r²SCAN, PBEsol and RPBE, at 450 eV, with the datasets O, Al and Ni, about 13 Å of vacuum and no dipole correction. The structure is r²SCAN's, and in PBEsol and RPBE it's scaled evenly to that method's own bulk volume, without being relaxed again. The self-consistent run, which gives the work function, has a Gaussian smearing of 0.06 eV, and k-points that span 60 Å or more. In its fixed potential we took the bands and their slopes at 549 k-points in r²SCAN, on a mesh that is 2 times as fine near the Fermi level. Our own script then continued each level linearly across its cell of that mesh, found the chemical potential at 300 K, and averaged the number of open channels over the electrons' energies. The bulk's values are calculated likewise, along the same direction. The nominal thickness is that of a layer that holds the conductor's atoms at the bulk's mean volume for an atom. The adsorption energy is over the bare film and half of a molecule of O2, at 0 K and with no zero-point energy, so a negative one binds. 1 fΩ m² is 10⁻¹⁵ Ω m², and one quantum is 77.5 µS.", "structure_found_by": "It's a flat cut through the crystal. It keeps r²SCAN's bulk lattice along its plane, in the shortest repeat. PBEsol relaxed all its atoms, both as cut and from a shaken start with no symmetry. The shaken one ended no lower, to within 4 meV, so r²SCAN then relaxed the other. Longer repeats and other packings weren't searched, so it needn't be the lowest form, and a real film might reconstruct or break up. One O atom in each repeat was then set on the upper face at 6 places in turn, and the whole film was shaken and relaxed in PBEsol. Those ended up to 1.28 eV apart, and r²SCAN relaxed the lowest, in any symmetry that it nearly had and that cost it no energy. Other coverages, other orders and starts beneath the face weren't tried. The cover has one atom in each repeat of the bare film, or 8.6 per nm². It's perfectly ordered, so it changes the bands but scatters nothing. Its atoms lie 2.9 Å apart, in rows that are 4.0 Å apart and run at 0° to [001] and 90° to [1-10]. r²SCAN's relaxation has 0.1 eV of smearing, and k-points that span 40 Å or more. With those it also tried a start with parallel moments and one with mixed signs. No moment of 0.1 μB stayed that lowers the cell by 3 meV, so the final runs start with no spin.", "tests": "Our sums gave free electrons' exact conductance within 1% in one, two and three dimensions, but they can miscount at a node or a small gap, usually upwards, unless the mesh there is very fine. Several metals' bulk conductances are within about 1% of those that a second code, our DFT code, gave by another method, and CoSi's and CuAl2's within 3%. A finer mesh moved most tested bulks' by at most about 1%. In seven films, of Cu, Ru, Mo, NiAl, MoP, CoSi and NbAs, a cutoff of 600 eV, 5 Å more vacuum, denser k-points or a finer mesh for the bands moved r²SCAN's conductance by at most 1.1%, its excess energy by 0.4% and its work function by 0.03 eV (0.7%). ", "lab_check": "The conductance hasn't been checked against measurements. The work functions missed our check, on 24 clean faces of ten elements, in films of 1.5 nm or more, against Derry, Kern and Worth's recommended values (as arXiv:1902.07811 quotes them). On average r²SCAN's were 0.28 eV (5.9%) off, PBEsol's 0.20 eV (4.2%) and RPBE's 0.41 eV (8.7%), mostly too low, where our mark was 5%. Their changes between faces were 38 to 43% off, against a mark of 35%, though about 89% had the right sign.", "results": {"r²SCAN": {"ballistic_conductance_along": {"[001]": {"in_quanta_of_2e2_over_h_per_nm_of_width": 6.71, "per_area_of_the_cross_section_per_fOhm_m2": 0.857, "the_bulk's_per_fOhm_m2": 0.988, "over_the_bulk's": 0.868, "over_the_bare_film's": 0.722, "quanta_with_the_chemical_potential_shifted_by_eV": {"-0.2": 6.68, "-0.1": 6.76, "+0.1": 5.46, "+0.2": 4.61}, "conductivity_over_the_bulk's_if_all_states_had_one_lifetime": 0.554}, "[1-10]": {"in_quanta_of_2e2_over_h_per_nm_of_width": 3.06, "per_area_of_the_cross_section_per_fOhm_m2": 0.39, "the_bulk's_per_fOhm_m2": 1.03, "over_the_bulk's": 0.379, "over_the_bare_film's": 0.458, "quanta_with_the_chemical_potential_shifted_by_eV": {"-0.2": 2.46, "-0.1": 2.67, "+0.1": 3.23, "+0.2": 2.73}, "conductivity_over_the_bulk's_if_all_states_had_one_lifetime": 0.213}}, "density_of_states_at_the_chemical_potential_per_eV_and_atom_of_the_conductor": 0.443, "the_bulk's_density_of_states": 0.391, "mean_of_the_two_faces'_work_functions_eV": 5.28, "adsorption_energy_eV_per_atom": -3.72}, "PBEsol": {"lengths_scaled_by": 1.0003, "ballistic_conductance_along": {"[001]": {"in_quanta_of_2e2_over_h_per_nm_of_width": 6.64, "per_area_of_the_cross_section_per_fOhm_m2": 0.848, "the_bulk's_per_fOhm_m2": 0.995, "over_the_bulk's": 0.852, "over_the_bare_film's": 0.706, "quanta_with_the_chemical_potential_shifted_by_eV": {"-0.2": 6.65, "-0.1": 6.74, "+0.1": 5.36, "+0.2": 4.59}, "conductivity_over_the_bulk's_if_all_states_had_one_lifetime": 0.537}, "[1-10]": {"in_quanta_of_2e2_over_h_per_nm_of_width": 3.21, "per_area_of_the_cross_section_per_fOhm_m2": 0.409, "the_bulk's_per_fOhm_m2": 1.03, "over_the_bulk's": 0.397, "over_the_bare_film's": 0.464, "quanta_with_the_chemical_potential_shifted_by_eV": {"-0.2": 2.56, "-0.1": 2.8, "+0.1": 3.28, "+0.2": 2.76}, "conductivity_over_the_bulk's_if_all_states_had_one_lifetime": 0.223}}, "density_of_states_at_the_chemical_potential_per_eV_and_atom_of_the_conductor": 0.464, "the_bulk's_density_of_states": 0.401, "mean_of_the_two_faces'_work_functions_eV": 5.25, "adsorption_energy_eV_per_atom": -3.56}, "RPBE": {"lengths_scaled_by": 1.0186, "ballistic_conductance_along": {"[001]": {"in_quanta_of_2e2_over_h_per_nm_of_width": 6.44, "per_area_of_the_cross_section_per_fOhm_m2": 0.807, "the_bulk's_per_fOhm_m2": 0.966, "over_the_bulk's": 0.836, "over_the_bare_film's": 0.698, "quanta_with_the_chemical_potential_shifted_by_eV": {"-0.2": 6.48, "-0.1": 6.59, "+0.1": 5.12, "+0.2": 4.46}, "conductivity_over_the_bulk's_if_all_states_had_one_lifetime": 0.522}, "[1-10]": {"in_quanta_of_2e2_over_h_per_nm_of_width": 3.15, "per_area_of_the_cross_section_per_fOhm_m2": 0.395, "the_bulk's_per_fOhm_m2": 0.997, "over_the_bulk's": 0.396, "over_the_bare_film's": 0.449, "quanta_with_the_chemical_potential_shifted_by_eV": {"-0.2": 2.51, "-0.1": 2.73, "+0.1": 3.15, "+0.2": 2.69}, "conductivity_over_the_bulk's_if_all_states_had_one_lifetime": 0.221}}, "density_of_states_at_the_chemical_potential_per_eV_and_atom_of_the_conductor": 0.494, "the_bulk's_density_of_states": 0.425, "mean_of_the_two_faces'_work_functions_eV": 5.07, "adsorption_energy_eV_per_atom": -3.2}}, "agreement_on_the_conductance_per_area": {"[001]": {"range_across_methods_as_percent_of_their_mean": 6, "it_is": "below the bulk's in every method"}, "[1-10]": {"range_across_methods_as_percent_of_their_mean": 5, "it_is": "below the bulk's in every method"}}, "inside_the_film": {"about": "In r²SCAN. The shares of the conductance along [001] weigh each state by its projections on the atoms' spheres, which favour d orbitals.", "layers": 3, "spacings_of_the_top_layers_in_the_bulk_and_here_A": [[2.023, 2.082], [2.023, 2.012]], "the_cover": {"atoms_per_nm2": 8.6, "height_over_the_conductor's_highest_atom_A": 0.79, "bonds_within_1.25_times_its_shortest_A": {"Al": [1.77, 1.77], "Ni": [1.95]}, "percent_of_the_conductance": 3.9}, "percent_of_the_conductance_by_layer_from_the_top": [["AlNi", 29.7], ["AlNi", 28.7], ["AlNi", 37.7]]}, "structure_in_r²SCAN": {"repeat_A": [[2.8616, 0.0, 0.0], [0.0, 4.0469, 0.0]], "currents'_directions": {"[001]": [1.0, 0.0, 0.0], "[1-10]": [0.0, 1.0, 0.0]}, "atoms_A": [["Al", 1.435, 1.858, 7.38], ["Ni", 0.004, -0.177, 7.526], ["Al", 1.435, -0.136, 9.408], ["Ni", 0.004, 1.884, 9.522], ["Al", 1.435, 2.0, 11.822], ["Ni", 0.004, 0.041, 11.272], ["O", 0.004, 2.673, 12.611]]}, "run_times": ["r²SCAN relaxation of a bulk crystal, in VASP, 2 runs (2 atoms): 11 to 27 s each on 16 vCPUs (AMD EPYC).", "r²SCAN bands of a bulk crystal, in VASP (2 atoms): 209 s on 16 vCPUs (AMD EPYC).", "PBEsol relaxation of a bulk crystal, in VASP, 2 runs (2 atoms): 7 to 8 s each on 16 vCPUs (AMD EPYC).", "PBEsol bands of a bulk crystal, in VASP (2 atoms): 84 s on 16 vCPUs (AMD EPYC).", "RPBE relaxation of a bulk crystal, in VASP, 2 runs (2 atoms): 8 to 10 s each on 16 vCPUs (AMD EPYC).", "RPBE bands of a bulk crystal, in VASP (2 atoms): 85 s on 16 vCPUs (AMD EPYC).", "PBEsol relaxation of a film, in VASP, 9 runs (6 to 7 atoms): 27 to 486 s each on 16 vCPUs (AMD EPYC, Intel Xeon).", "r²SCAN relaxation of a film, in VASP, 2 runs (6 to 7 atoms): 82 to 154 s each on 16 vCPUs (AMD EPYC).", "r²SCAN single point of a film, in VASP, 5 runs (6 to 7 atoms): 106 to 198 s each on 16 vCPUs (AMD EPYC).", "r²SCAN bands of a film, in VASP, 2 runs (6 to 7 atoms): 819 to 885 s each on 16 vCPUs (AMD EPYC).", "r²SCAN single point of a bulk crystal, in VASP (2 atoms): 75 s on 16 vCPUs (AMD EPYC).", "PBEsol bands of a film, in VASP, 2 runs (6 to 7 atoms): 297 to 494 s each on 16 vCPUs (AMD EPYC).", "PBEsol single point of a bulk crystal, in VASP (2 atoms): 38 s on 16 vCPUs (AMD EPYC).", "RPBE bands of a film, in VASP, 2 runs (6 to 7 atoms): 335 to 520 s each on 16 vCPUs (AMD EPYC, Intel Xeon).", "RPBE single point of a bulk crystal, in VASP (2 atoms): 42 s on 16 vCPUs (AMD EPYC).", "PBEsol relaxation of a film, in VASP, which ended unfinished (7 atoms): 732 s on 16 vCPUs (Intel Xeon).", "r²SCAN relaxation of a molecule, in VASP, 2 runs (2 atoms): 24 to 63 s each on 16 vCPUs (AMD EPYC).", "r²SCAN single point of a molecule, in VASP (2 atoms): 34 s on 16 vCPUs (AMD EPYC).", "PBEsol single point of a film, in VASP (6 atoms): 57 s on 16 vCPUs (AMD EPYC).", "PBEsol relaxation of a molecule, in VASP, 2 runs (2 atoms): 14 to 30 s each on 16 vCPUs (AMD EPYC).", "PBEsol single point of a molecule, in VASP (2 atoms): 14 s on 16 vCPUs (AMD EPYC).", "RPBE single point of a film, in VASP (6 atoms): 58 s on 16 vCPUs (AMD EPYC).", "RPBE relaxation of a molecule, in VASP, 2 runs (2 atoms): 17 to 28 s each on 16 vCPUs (AMD EPYC).", "RPBE single point of a molecule, in VASP (2 atoms): 13 s on 16 vCPUs (AMD EPYC)."]}